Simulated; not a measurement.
{"formula": "GeO2", "space_group": "P4_2/mnm", "property": "effective masses", "method": {"name": "r²SCAN without spin–orbit coupling or phonons, as the bare bands' conductivity masses, averaged over each edge's carriers at 300 K", "program": "The DFT code and BoltzTraP2 26.3.1", "known_error": "In our tests against HSE06 with spin–orbit coupling, r²SCAN's mean masses were 8% off for the electrons of 12 semiconductors and 13% off for the holes of nine, which were mostly too light."}, "notes": ["A carrier's mass is the harmonic mean over directions.", "The distance to the next band is the least at one k-point, among the states within 0.1 eV of the edge.", "The remaining notes are on the crystal's structure and ground state.", "The gap in r²SCAN is typically 20 to 30% too narrow, by our tests."], "structure": {"cell": {"a": 4.411, "c": 2.87}, "sites": [["Ge", "2a", 0, 0, 0], ["O", "4f", 0.306, 0.306, 0]], "relaxed_in": "r²SCAN", "starting_structure": "a calculated one from the Materials Project"}, "values": {"electron_mass_mₑ": 0.27, "electron_masses_by_direction_mₑ": {"in the ab plane": 0.3, "along c": 0.23}, "electron_density_of_states_mass_mₑ": 0.27, "effective_density_of_conduction_states_at_300_K_per_cm3": 3.5e+18, "conduction_bottom_at": "Γ", "distance_to_the_next_conduction_band_eV": 4.07, "hole_mass_mₑ": 1.4, "hole_masses_by_direction_mₑ": {"in the ab plane": 1.2, "along c": 1.9}, "hole_density_of_states_mass_mₑ": 1.4, "effective_density_of_valence_states_at_300_K_per_cm3": 4e+19, "valence_top_at": "Γ", "distance_to_the_next_valence_band_eV": 0.72}, "ground_state": {"method": "r²SCAN", "program": "dft", "energy_above_hull_meV_per_atom": 0, "magnetic_order": "none"}, "notes_on_the_results": {"notes": ["The remaining notes are on the crystal's structure and ground state.", "The crystal's relaxation began in space group Pnnm with 6 atoms in the primitive cell, and ended within 0.03 Å of the higher symmetry of space group P4_2/mnm."]}, "run_times": {"this_property": ["r²SCAN single point with band energies, 6 runs (6 atoms, 160 k-points): from 3 s (bands at 100 k-points) to 16 s (bands at 320 k-points) on 4 vCPUs, summing to 44 s.", "BoltzTraP2, band interpolation and Boltzmann transport (6 atoms, 2 bands, 251 irreducible k-points): 22 s on 4 vCPUs (AMD EPYC).", "Together these used 4.4 vCPU-minutes."]}}